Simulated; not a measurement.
{"material": "amorphous Al₆₀Mg₃₄Zr₆ oxide", "nominal_atomic_percent": {"Al": 25.42, "Mg": 14.41, "O": 57.63, "Zr": 2.54}, "how_its_cells_were_made": "The learned potential PET-MAD-S 1.6 cooled 6 melts of about 102 atoms (starting temperature 3200 to 3400 K) at 69 to 74 K/ps, with its pressure corrected to DFT's, to 45% of their starting temperature, and then to 300 K in a few ps. VASP, in r²SCAN+rVV10 without spin, then relaxed each glass's atoms and volume at 0 K. Springs kept the hot anions from pairing. So fast a quench leaves more disorder than a real glass has, and the composition may really crystallise or unmix.", "cells": 6, "density": {"method": "The volume that VASP's r²SCAN+rVV10 gave after the learned potential's quench.", "known_error": "It was 4% from the measured density (root mean square) in 45 oxide glasses and dense films.", "g_per_cm3": 3.25}, "thermal_conductivity": {"method": "Calculated by the harmonic theory of Allen and Feldman, in r²SCAN+rVV10 without spin, by our plane-wave PAW DFT code. That relaxed each cell's atoms again at its volume, to 0.003 eV/Å, and found its force constants by perturbation theory, at 500 eV and Γ. They were interpolated to 4×4×4 wavevectors, with the long-ranged forces of the Born charges. A mode's diffusivity sums its couplings to the others by the heat flux, and we gave that sum's delta function a Gaussian's standard deviation of 1.4 meV, which is four spacings of the lower half of the modes. The modes have Bose–Einstein statistics, and the structure is frozen at every temperature. Anharmonicity, the long free paths of sound waves, any electrons' heat and a film's interfaces are left out.", "known_error": "It usually reads low, and it failed its check on films. For about 55 bulk oxide glasses at room temperature, it gave a median 0.8 of the measured value, and 0.65 to 1.1 for eight in ten. About a quarter of those were measured as diffusivities, which we multiplied by our own heat capacities. For 19 oxide and nitride films the median was 0.8 too, but that range was 0.5 to 1.6, and it predicted the changes between one laboratory's films no better than assuming none. In–Zn and In–Ga–Zn oxides read 0.45 to 0.75, and no oxide of Hf or Zr could be checked. Other temperatures are nearly unchecked, and the cold values can be much lower still, as Si₃N₄'s was at 100 K.", "numerical_tests": "In tests on three to fourteen oxide cells each, other k-points, a higher cutoff or HSE06 moved the value at 300 K by under 2%. Twice the atoms moved Al₂O₃'s by 2%, and SiO₂'s by −1 ± 8%. VASP's force constants, with our own sum, agreed within 3% in two cells.", "cautions": ["Some of these results are doubtful; see the notes after them."], "at_300_k_w_per_m_k": 1.43, "its_standard_error_over_the_cells": 0.02, "by_cell_at_300_k_w_per_m_k": {"1": 1.43, "2": 1.42, "3": 1.41, "4": 1.47, "5": 1.36, "6": 1.47}, "thermal_diffusivity_at_300_k_mm2_per_s": 0.569, "by_temperature_w_per_m_k": {"100 K": 0.57, "150 K": 0.892, "200 K": 1.13, "250 K": 1.3, "300 K": 1.43, "400 K": 1.58, "500 K": 1.67, "600 K": 1.72}, "notes_on_the_results": {"cautions": ["In cell 3, halving or doubling the Gaussian changes the value at 100 K by 12%."]}}, "minimum_thermal_conductivity": {"method": "Cahill and Pohl's formula, for comparison, with the speeds of sound from Voigt's averages of VASP's r²SCAN+rVV10 elastic constants. For those a learned potential proposed how the ions follow a strain.", "known_error": "For about 75 oxides and nitrides, the value at 300 K was a median 1.0 times the measured one, and 0.7 to 1.6 for eight in ten. Such cells' Young's moduli average about a fifth under the measured ones, so the speeds are probably a tenth low.", "longitudinal_and_transverse_speeds_km_per_s": [7.4, 4.08], "at_300_k_w_per_m_k": 1.4, "at_high_temperature_w_per_m_k": 1.7}, "thermodynamics": {"method": "Our harmonic sums over the same r²SCAN+rVV10 modes of our DFT code, at constant volume.", "known_error": "They weren't checked against measurements. They leave out anharmonicity, expansion, the glass transition and the configurational entropy.", "heat_capacity_j_per_g_k": {"100 K": 0.235, "150 K": 0.409, "200 K": 0.559, "250 K": 0.679, "300 K": 0.772, "400 K": 0.897, "500 K": 0.971, "600 K": 1.02}, "vibrational_entropy_at_300_k_j_per_k_and_mole_of_atoms": 14.4, "zero_point_energy_mev_per_atom": 84.5}, "vibrations": {"method": "Our sums over the same harmonic r²SCAN+rVV10 modes and Allen–Feldman diffusivities of our DFT code, with the cells pooled. A participation ratio is 1 where all atoms share a mode's energy equally.", "known_error": "They weren't checked against measurements. In four cells of various glasses, VASP's wavenumbers agreed within about 5 cm⁻¹ (root mean square). So small a cell describes the lowest band poorly, and overstates a localised mode's participation ratio.", "columns": ["per cent of the modes", "their mean diffusivity in mm²/s", "per cent of the conductivity at 300 K", "their mean participation ratio at Γ", "per cent of the infrared intensity at Γ, by the Born charges of every cell"], "by_wavenumber_per_cm": {"0 to 50": [0.4, 2.356, 2.2, 0.18, 0.1], "50 to 100": [2.5, 1.058, 6.8, 0.3, 0.8], "100 to 150": [5.2, 0.773, 10.1, 0.41, 1.2], "150 to 200": [6.8, 0.707, 11.8, 0.45, 1.9], "200 to 250": [7.9, 0.678, 12.6, 0.47, 2.7], "250 to 300": [7.9, 0.655, 11.7, 0.48, 3.4], "300 to 350": [7.7, 0.625, 10.3, 0.49, 5.2], "350 to 400": [7.5, 0.573, 8.6, 0.49, 5.6], "400 to 450": [7.1, 0.511, 6.7, 0.47, 7.3], "450 to 500": [6.8, 0.459, 5.3, 0.44, 8.7], "500 to 550": [6.2, 0.391, 3.9, 0.42, 7.8], "550 to 600": [5.7, 0.336, 2.8, 0.39, 9.3], "600 to 650": [5.1, 0.282, 1.9, 0.33, 8.4], "650 to 700": [4.9, 0.259, 1.5, 0.29, 9.4], "700 to 750": [4.6, 0.252, 1.2, 0.27, 8.5], "750 to 800": [4.7, 0.24, 1.0, 0.24, 8.1], "800 to 850": [3.9, 0.253, 0.8, 0.22, 5.2], "850 to 900": [2.9, 0.254, 0.5, 0.16, 3.4], "900 to 950": [1.8, 0.228, 0.3, 0.09, 2.4], "950 to 1000": [0.5, 0.147, 0.0, 0.04, 0.8]}}, "dielectric_response": {"method": "Perturbation theory in r²SCAN+rVV10 by our DFT code, on a shifted 2×2×2 mesh, with the ions' part from the harmonic modes at Γ. One soft mode can dominate that part in a cell, so these are medians over every cell.", "known_error": "These weren't themselves checked against measurements. In 356 oxide cells both constants were a median 2% above those of a method in VASP, whose static constant erred by about 25% against measured oxides. That one was 1.6 to 1.8 times too high for five of nine films with much La or Zr, and only 0.4 to 0.6 of the four highest measured constants, those of Nb₂O₅, SrTa₂O₆, LaLuO₃ and a bismuth borate.", "electronic_dielectric_constant": 2.91, "static_dielectric_constant": 10.2, "mean_born_charges_e": {"Al": 2.7, "Mg": 2.01, "O": -1.89, "Zr": 4.55}}, "run_times": ["r²SCAN+rVV10 relaxation, perturbation theory with a field and Allen–Feldman sums in our DFT code, 6 runs (101 to 104 atoms): 383 to 412 s each on 16 vCPUs (AMD EPYC)."]}